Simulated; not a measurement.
{"formula": "BaAg2O4", "space_group": "I4_1/a", "property": "orbital make-up of the electronic states", "method": {"name": "r²SCAN, with Löwdin's projections of the states", "program": "our DFT code", "known_error": "In our tests on 61 crystals, our DFT code and VASP agreed within 0.05 eV on a centre and 1 point on a share nine times in ten, but another choice of orbitals often changes a share by 10 to 60% of itself, and typically moves a centre by 0.1 eV, or by 0.3 for an early metal's d and 0.7 for a metal's p."}, "notes": ["Our DFT code projects the states on free atoms' orbitals, made orthogonal by Löwdin's method, and our own script averages over energy, so counts and shares are approximate.", "A shell's centre is the mean energy of the middle 80% of its filled states, over all its element's atoms, and its marks are the means around their 10% and 90% points. Its count includes its share of the bonds, so a formally empty shell has one too.", "What a shell has below the lowest energy that is counted, as in the 2s bands of N, O and F, is left out, so its count can be short.", "Energies are from the valence-band top, and states are counted down to −12 eV, or −17 for Ba 5p. A shell may have gaps between its marks, so its centre is a mean and needn't be a level. Weight in a distant band can pull a mark far out, and the centre too.", "The shares of the highest filled and the lowest empty state are means over any states that are degenerate with them. Those within 0.3 eV can differ, since a flatter band nearby can outweigh that state.", "The rest of the states lies in shells that aren't named, such as most elements' outer s, or in no orbital, as between the atoms. Most metals' empty p shells aren't projected on, so their neighbours' counts and shares take in part of that weight.", "The empty d shell of Ba is projected on for the shares, and not for the counts.", "The d shell of Ba is wide enough to take in part of the neighbours' states, so its weight in the filled states can be too high.", "These states are calculated without spin–orbit coupling, which would split Ba 5p.", "The remaining notes are on the crystal's structure and ground state.", "In our tests on oxides and fluorides of Cu or Ag that is beyond divalent, the gap in r²SCAN was typically 45 to 65% narrower than HSE06's, which may itself be too wide."], "structure": {"origin_choice": 2, "cell": {"a": 6.41, "c": 10.29}, "sites": [["Ag", "8c", 0, 0, 0], ["Ba", "4b", 0, 0.25, 0.625], ["O", "16f", 0.1413, 0.0159, 0.8267]], "relaxed_in": "r²SCAN", "starting_structure": "a calculated one from the Open Quantum Materials Database"}, "values": {"filled_shells": {"Ag 4d": {"electrons_per_atom": 9.1, "centre_eV": -4.07, "lower_mark_eV": -5.7, "upper_mark_eV": -1.4}, "Ba 5p": {"electrons_per_atom": 5.9, "centre_eV": -10.18, "lower_mark_eV": -10.4, "upper_mark_eV": -9.0}, "O 2p": {"electrons_per_atom": 5.0, "centre_eV": -2.08, "lower_mark_eV": -5.5, "upper_mark_eV": -0.3}}, "shares_within_0.3_eV_of_the_valence_band_top_percent": {"O 2p": 77, "Ag 4d": 18, "Ba 5d": 2, "the rest": 3}, "shares_within_0.3_eV_of_the_conduction_band_bottom_percent": {"O 2p": 56, "Ag 4d": 34, "Ba 5d": 4, "the rest": 6}, "shares_of_the_highest_filled_state_percent": {"O 2p": 78, "Ag 4d": 19, "the rest": 3}, "shares_of_the_lowest_empty_state_percent": {"O 2p": 57, "Ag 4d": 33, "Ba 5d": 3, "the rest": 7}}, "ground_state": {"method": "r²SCAN", "program": "our DFT code", "energy_above_hull_meV_per_atom": 0, "magnetic_order": "none"}, "notes_on_the_results": {"notes": ["The highest energy at which Ba 5p holds most of the states is −9.97 eV, and the next band begins 3.40 eV above that."]}, "run_times": {"this_property": ["Our DFT code, r²SCAN single point with density of states, 2 runs (14 atoms, 5×5×5 k-mesh, 11×11×11 k-mesh for the density of states): 20 s each on 16 vCPUs (AMD EPYC).", "Of these, the runs added for the analysis of the shells (methods run: r²SCAN) used 5.3 vCPU-minutes.", "Of these, the runs added for the analysis of the band edges (methods run: r²SCAN) used 5.3 vCPU-minutes.", "A calculation may also rest on runs that weren't added for it."]}}